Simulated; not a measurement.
{"formula": "Bi2TeO5", "space_group": "P2_1/c", "property": "elastic stiffness", "method": {"name": "r²SCAN, from the stresses under strains of about 1% with the atoms relaxed, at 0 K", "program": "dft", "known_error": "In our tests of r²SCAN on semiconductors and insulators without moments, the bulk modulus was typically 6% from the measured one (167 crystals), and the shear modulus 4%, mostly too high (57)."}, "notes": ["The constants are the independent ones, in Voigt's notation, with x along a and y in the plane of a and b.", "The first three moduli are a polycrystal's, as Hill's means of Reuss's and Voigt's bounds, and they give the sound speeds and the Debye temperature. The hydrostatic bulk modulus is a single crystal's, in the limit of zero pressure. The minimum conductivity is Cahill's estimate of what vibrations alone would carry in the same solid fully disordered, at high temperature, and isn't the crystal's.", "An elastically stable crystal can still have unstable vibrations.", "The values leave out spin–orbit coupling.", "The remaining notes are on the crystal's structure and ground state.", "With spin–orbit coupling a gap in r²SCAN is usually too narrow, so it needn't be nearer the real one than the gap without."], "caution": "Some of these results are doubtful; see the notes after them.", "structure": {"cell": {"a": 9.697, "b": 7.69, "c": 7.317, "beta": 100.2}, "sites": [["Bi", "4e", 0.0213, 0.0882, 0.2144], ["Bi", "4e", 0.3737, 0.1689, 0.0384], ["Te", "4e", 0.2736, 0.5936, 0.072], ["O", "4e", 0.1053, 0.6624, 0.8774], ["O", "4e", 0.1255, 0.0801, 0.9804], ["O", "4e", 0.2747, 0.1001, 0.3976], ["O", "4e", 0.3833, 0.0976, 0.7415], ["O", "4e", 0.4073, 0.7289, 0.9864]], "relaxed_in": "r²SCAN", "starting_structure": "a calculated one from the Alexandria database"}, "values": {"bulk_modulus_GPa": 37.6, "shear_modulus_GPa": 21.9, "young_modulus_GPa": 55.1, "poisson_ratio": 0.26, "elastically_stable": true, "elastic_constants_GPa": {"C11": 105, "C12": 46.5, "C13": 28.1, "C22": 75.2, "C23": 16.1, "C33": 45.1, "C44": 19.1, "C55": 26.0, "C66": 30.9, "C15": 8.2, "C25": 19.1, "C35": 8.1, "C46": 9.1}, "density_g_per_cm3": 7.74, "hydrostatic_bulk_modulus_GPa": 30.0, "bulk_modulus_bounds_GPa": [30.0, 45.2], "shear_modulus_bounds_GPa": [19.7, 24.2], "universal_anisotropy_index": 1.7, "bulk_over_shear_modulus": 1.71, "young_moduli_along_x_y_z_GPa": [67.4, 45.2, 36.2], "linear_compressibilities_along_x_y_z_per_TPa": [-0.68, 13.4, 20.7], "longitudinal_sound_speed_km_per_s": 2.94, "transverse_sound_speed_km_per_s": 1.68, "mean_sound_speed_km_per_s": 1.87, "debye_temperature_K": 217, "minimum_lattice_thermal_conductivity_W_per_m_K": 0.54}, "measured": ["Measured on Bi2TeO5 (smirnite, Aem2): density 7.78 g/cm³ (specific gravity)."], "ground_state": {"method": "r²SCAN", "program": "dft", "energy_above_hull_meV_per_atom": 111, "magnetic_order": "none"}, "notes_on_the_results": {"notes": ["The crystal is so anisotropic that its polycrystal's bulk modulus, and what follows from that, is only a rough guide.", "The remaining notes are on the crystal's structure and ground state.", "The crystal lies 111 meV per atom above another structure of this formula, a measured one (COD 9013141) in space group Aem2.", "The ground state's band edges weren't searched for again with spin–orbit coupling, so its gap with that may be too wide.", "Without spin–orbit coupling, a wide gap in r²SCAN of an oxide of Bi is typically within about 10% of the measured edge of absorption."]}, "run_times": {"this_property": ["r²SCAN relaxation in a fixed cell for the elastic constants, 9 runs (32 atoms, 36 k-points): from 22 s (8 steps) to 3.0 min (10 steps) on 16 vCPUs, summing to 12 min."]}}